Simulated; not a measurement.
{"title": "Diffusion of La through TiSi, by Si vacancies", "series": ["Guests in TiSi, on the Si site", "La in silicides, on a non-metal's site"], "method": "Plane-wave PAW DFT in our DFT code, in a neutral periodic cell of the ideal crystal, of fixed size, at 0 K, with no zero-point energy or spin–orbit coupling. The learned potential PET-MAD-S 1.6 proposed starting structures, and gives none of the values. r²SCAN relaxed them with quicker settings: a 2×2×2 k-mesh, a smearing of 0.2 eV, coarser grids, larger cores for a host's late metals, and plane waves that fade out around 390 eV. r²SCAN's energies are single points at those structures, on a 6×6×5 mesh (interpolated from a coarser one) with that cutoff at 390 eV and a search for lower electronic and magnetic states, and are extrapolated from a smearing of 0.1 eV to none. PBEsol, RPBE and optB86b-vdW gave single points on the coarse mesh, with spin only where r²SCAN has moments and with those structures stretched to each one's own lattice, and take r²SCAN's correction for the mesh.", "search": "The potential found 19 forms and tried 72 paths between them. r²SCAN then made 24 relaxations, screened the saddles that could matter by single points, and made 13 climbing-image elastic bands, from bent starts. No saddle's vibrations were calculated. The search allows one vacancy, within 5.0 Å of the guest, and at most one host atom on a wrong site, so it leaves out clusters of vacancies. This is diffusion through the perfect lattice, while in a real film grain boundaries are often much faster.", "definitions": "The migration barrier is the highest saddle of the lowest path found on which the guest can travel without end, over the defect's lowest form. The pair has to travel as a whole, so the vacancy must also get round the guest, or leave it and come back. A binding energy is positive where the two attract. The activation energies are the highest saddle over the lone guest on its site, with and without the cost of making the vacancy, and hold at low temperature while few guests are paired. But where a vacancy costs less than the binding energy, most guests on these sites are paired in equilibrium, so the one with equilibrium vacancies counts from the pair, and equals the migration barrier. Clusters aren't allowed for. A guest that prefers another sort of site has to pay that difference too. A removed host atom goes to a reservoir at either of two limits. Each is where the host meets that pure element (hexagonal close-packed Ti; diamond-cubic Si) or, if that comes first, where the other element's vacancies cost nothing. Each method has its own limits, which are named as in r²SCAN. These are outer bounds, which ignore antisites, the host's other compounds and any that the guest would form. A relaxation volume is by how much the defect would swell the crystal at a fixed shape (which the bulk modulus also assumes), and directions are on the conventional cell's three axes.", "known_errors": "Against measurements, the main method's activation energies with equilibrium vacancies, taken at a pure element's chemical potential or midway between the two and not at these records' narrower limits, were 51% off on average (2.25 eV, and at worst 101% too high, for Mo in MoSi₂) for 10 cases in TiC, ZrC, NbC, NiAl, MoSi₂, TiSi₂, CoSi₂ and TiN, and 9 were too high. That misses our mark for the values. The other functionals erred alike. The cell's size and the search's limits explain a part. The rest, which wasn't tested, is probably that real samples are off stoichiometry, and diffuse by clusters of defects or along boundaries. So diffusion in a real film may be many decades faster. The barrier wasn't checked apart from the other terms. In tests, a final mesh 1.6 times as dense moved 9 barriers by 0.01 eV on average (0.4% of their size, and 0.03 eV at most), and 21 vacancies' formation energies by 0.03 eV on average (1.4% of their size, and 0.13 eV at most). Cells of twice the size moved 14 barriers by 0.09 eV on average (3.0% of their size, and 0.39 eV at most), and 12 vacancies' formation energies by 0.07 eV on average (2.3% of their size, and 0.29 eV at most). VASP in our DFT code's place moved 7 barriers by 0.01 eV on average (0.3% of their size, and 0.02 eV at most), and 4 vacancies' formation energies by 0.01 eV on average (0.3% of their size, and 0.02 eV at most). The search can miss a lower path or form. Of 53 routes that a test searched again, twice as hard and with other potentials, 4 ended with a saddle or a resting form over 0.1 eV lower, and 2 with one that much higher, by up to 23% of the barrier. Binding energies are less sure in proportion. The denser mesh moved 7 of them by 0.03 eV on average (9% of their size, and 0.06 eV at most), and the larger cells moved 10 by 0.04 eV (10%, and 0.14 eV at most).", "doubts": ["Some of these results are doubtful; see the notes after them."], "host": {"name": "TiSi", "structure": "FeB type", "space_group": "Pnma (62)", "r²SCAN lattice constants, Å": [6.507, 3.631, 4.99], "r²SCAN bulk modulus, GPa": 155, "supercell": "96 sites, at least 11.91 Å from their images", "formation energy, eV per atom": {"r²SCAN": -0.81, "PBEsol": -0.85, "RPBE": -0.74, "optB86b-vdW": -0.77}, "r²SCAN mean Bader charges, e": {"Ti": 1.26, "Si": -1.26}, "r²SCAN chemical potentials, in eV from the pure elements'": {"Ti-rich": {"Ti": 0.0, "Si": -1.61}, "Si-rich": {"Ti": -1.61, "Si": 0.0}}}, "values": {"migration barrier, eV": {"r²SCAN": 3.02, "PBEsol": 2.97, "RPBE": 2.86, "optB86b-vdW": 2.97}, "vacancy's formation energy, eV": {"against pure Si": {"r²SCAN": 2.82, "PBEsol": 3.01, "RPBE": 2.55, "optB86b-vdW": 2.8}, "Ti-rich": {"r²SCAN": 1.21, "PBEsol": 1.3, "RPBE": 1.07, "optB86b-vdW": 1.25}, "Si-rich": {"r²SCAN": 2.82, "PBEsol": 3.01, "RPBE": 2.55, "optB86b-vdW": 2.8}}, "activation energy with equilibrium vacancies, eV": {"Ti-rich": {"r²SCAN": 3.02, "PBEsol": 2.97, "RPBE": 2.86, "optB86b-vdW": 2.97}, "Si-rich": {"r²SCAN": 3.58, "PBEsol": 3.91, "RPBE": 3.31, "optB86b-vdW": 3.6}}, "binding energy of the lowest pair, eV": {"r²SCAN": 2.26, "PBEsol": 2.07, "RPBE": 2.1, "optB86b-vdW": 2.16}, "activation energy at a fixed concentration of vacancies, eV": {"r²SCAN": 0.76, "PBEsol": 0.9, "RPBE": 0.76, "optB86b-vdW": 0.8}, "the path's highest hop that moves the guest": {"in which": "the guest moves 2.67 Å", "its top over the lowest pair, eV": {"r²SCAN": 3.02, "PBEsol": 2.97, "RPBE": 2.86, "optB86b-vdW": 2.97}}, "directions": "That barrier is for travel along [0 1 0] or any equivalent. A vacancy that goes further than 5.0 Å from the guest wasn't tried, and might open more directions at that barrier.", "migration barrier within the (1 0 0) plane or any equivalent (an upper bound), eV": {"r²SCAN": 4.76, "PBEsol": 4.53, "RPBE": 4.38, "optB86b-vdW": 4.51}, "migration barrier in all three dimensions (an upper bound), eV": {"r²SCAN": 4.86, "PBEsol": 4.56, "RPBE": 4.44, "optB86b-vdW": 4.56}, "agreement": "r²SCAN, PBEsol, RPBE and optB86b-vdW put the migration barrier from 2.86 to 3.02 eV, a spread of 5% of r²SCAN's value."}, "rates": {"about": "Each is log₁₀ of a rate in s⁻¹, as ν exp(−E/kT) with that functional's energy. ν is 2.3 THz, the frequency in a sine-shaped well of the limiting hop's r²SCAN height, length and mass. That leaves out the entropy and the number of equivalent hops, which can add two or more decades, and an error of 0.1 eV is 0.75 decades at 400 °C.", "one pair's passages over the highest saddle": {"100 °C": {"r²SCAN": -28.4, "PBEsol": -27.7, "RPBE": -26.3, "optB86b-vdW": -27.7}, "400 °C": {"r²SCAN": -10.3, "PBEsol": -9.9, "RPBE": -9.0, "optB86b-vdW": -9.9}, "800 °C": {"r²SCAN": -1.8, "PBEsol": -1.6, "RPBE": -1.1, "optB86b-vdW": -1.6}}}, "the lowest form, in r²SCAN": {"form": "The guest lies off the sites, 1.28 Å from the nearest. Empty or shared sites: Si (1.3 Å from the guest), Ti (1.3 Å from the guest). An atom of Ti (2.9 Å from the guest) stands on a site of Si.", "guest's nearest atoms' distances, Å": {"Ti": [2.69, 2.84, 2.89, 2.95, 2.99], "Si": [2.97, 3.06, 3.07, 3.09, 3.18, 3.29, 3.48]}, "guest's Bader charge, e": 0.77, "guest's Bader volume, Å³": 21.1, "guest's moment, μB": 0.09, "relaxation volume, Å³": 11.9, "atoms around the guest (x y z from it, Å)": "Ti -1.89 -1.91 0.14; Ti -1.85 2.16 0.13; Ti 1.68 -1.83 1.47; Ti 2.01 1.70 -1.32; Si -0.88 -1.71 -2.26; Ti 1.66 2.01 1.46; Si 3.04 0.12 0.32; Si -0.77 1.96 -2.23; Si 2.37 -1.62 -1.14; Si -0.81 -1.62 2.62; Si -0.81 1.86 2.60; Si -3.47 0.14 0.21"}, "the highest saddle, in r²SCAN": {"on a hop in which": "the guest moves 2.67 Å", "guest's nearest atoms' distances, Å": {"Ti": [2.38, 2.38]}, "guest's Bader charge, e": 0.6, "guest's Bader volume, Å³": 22.6, "guest's moment, μB": 0.0, "relaxation volume, Å³": 18.6, "atoms around the guest (x y z from it, Å)": "Ti 1.68 -1.27 -1.12; Ti -1.73 1.20 1.12; Ti 1.21 2.81 -0.61; Ti 2.27 0.95 1.92; Ti -2.29 -0.99 -1.92; Ti -1.23 -2.84 0.61; Si 2.97 0.91 -0.72; Si 0.29 2.66 1.78; Si -3.00 -0.96 0.72; Si -0.22 0.81 3.16; Si -0.33 -2.72 -1.79; Si 0.19 -0.86 -3.16"}, "path": {"about": "Energies here are r²SCAN's with the quicker settings, over form A, which is the lowest with the final ones. These hops can be repeated without end, and each round advances the guest by 1.82 Å along [0 1 0] on average.", "forms": {"A": {"energy, eV": 0.0, "form": "The guest lies off the sites, 1.28 Å from the nearest. Empty or shared sites: Si (1.3 Å from the guest), Ti (1.3 Å from the guest). An atom of Ti (2.9 Å from the guest) stands on a site of Si."}, "B": {"energy, eV": 0.42, "form": "The guest lies off the sites, 1.1 Å from the nearest. Empty or shared sites: Ti (1.1 Å from the guest), Si (1.5 Å from the guest). An atom of Ti (3.6 Å from the guest) stands on a site of Si."}, "C": {"energy, eV": 1.88, "form": "The guest lies off the sites, 0.8 Å from the nearest. Empty sites: Si (0.8 Å from the guest), Si (3.3 Å from the guest)."}}, "hops": [{"from": "B", "to": "C", "in which": "an atom of Ti moves 2.44 Å and an atom of Si moves 2.34 Å", "top, eV": 2.74}, {"from": "C", "to": "C", "in which": "the guest moves 2.67 Å", "top, eV": 3.0}, {"from": "C", "to": "B", "in which": "an atom of Ti moves 2.44 Å and an atom of Si moves 2.34 Å", "top, eV": 2.74}]}, "notes_on_the_results": {"doubts": ["The host's atoms are arranged otherwise in the lowest pair than round the lone vacancy. The other methods take r²SCAN's choice for each, which may itself make their binding energies differ."]}, "run_times": ["r²SCAN relaxation of the perfect supercell, in our DFT code (96 atoms): 67 s on 16 vCPUs (AMD EPYC).", "r²SCAN single points at the full cutoff, on the fine mesh with a search for lower electronic states, and on the coarse mesh, in our DFT code, 8 runs (95 to 96 atoms): 22 to 41 s each on one H100.", "single points in PBEsol, RPBE, optB86b-vdW, in our DFT code, 4 runs (95 to 96 atoms): 9 to 47 s each on one H100.", "relaxations of a reference crystal or molecule in each functional, in our DFT code, 8 runs (2 to 8 atoms): 5 to 53 s each on 8 vCPUs (AMD EPYC).", "a search for forms and paths with the learned potential PET-MAD-S 1.6, which only proposes structures (95 atoms): 778 s on 8 vCPUs (Intel Xeon).", "a stretch of the search for the lowest path, which is many r²SCAN relaxations and elastic bands, in our DFT code (95 atoms): 333 s on one H100.", "a search for single sites' forms with the learned potential PET-MAD-S 1.6, which only proposes structures, 2 runs (95 to 96 atoms): 74 to 282 s each on 4 vCPUs (AMD EPYC, Intel Xeon).", "r²SCAN relaxations of one site, in our DFT code, 2 runs (95 to 96 atoms): 70 s each on 8 vCPUs (AMD EPYC, AMD EPYC 9755)."]}